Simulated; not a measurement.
{"formula": "TiP2S6", "space_group": "R3", "property": "large polarons", "method": {"name": "r²SCAN+rVV10, by Fröhlich's model and Feynman's solution of it, from the band masses, the Born charges and the vibrations at Γ, with the response to a field in r²SCAN", "program": "dft", "known_error": "In our tests on six simple semiconductors and halides, the electrons' coupling lay within 20% of the value that follows from measurements in five (listed by Devreese, arXiv:cond-mat/0004497) and was half of it in CuCl (whose measured phonon we took from memory), and holes, edges of d or f bands and compounds of Pb, Bi or Po weren't tested."}, "notes": ["Masses are in electron masses, at the polar phonons' energy from each band edge, and α is the Fröhlich coupling. The model leaves out short-range forces, which can trap a carrier whatever its α.", "Here k is in the reciprocal vectors of the cell that is given.", "The remaining notes are on the crystal's structure and ground state.", "The gap in r²SCAN+rVV10 is typically 20 to 30% too narrow, by our tests."], "caution": "Some of these results are doubtful; see the notes after them.", "structure": {"cell": {"a": 6.004, "c": 19.084}, "sites": [["Ti", "3a", 0, 0, 0], ["P", "3a", 0, 0, 0.2764], ["P", "3a", 0, 0, 0.3897], ["S", "9b", 0.0105, 0.3701, 0.7501], ["S", "9b", 0.0117, 0.6396, 0.5829]], "relaxed_in": "r²SCAN+rVV10", "starting_structure": "a calculated one from the Alexandria database"}, "values": {"electron_frohlich_coupling": 1.35, "electron_polaron_binding_meV": 60, "electron_polaron_mass_m_e": 3.6, "hole_frohlich_coupling": 1.08, "hole_polaron_binding_meV": 48, "hole_polaron_mass_m_e": 1.9, "mean_longitudinal_polar_phonon_meV": 44}, "ground_state": {"method": "r²SCAN+rVV10", "program": "dft", "energy_above_hull_meV_per_atom": 0, "magnetic_order": "none"}, "notes_on_the_results": {"notes": ["ε∞ is 7.48 and ε₀ is 12.1, and 1/ε∞ − 1/ε₀, as a mean over directions, is 0.0478. The longitudinal polar modes that screen most lie between 25 and 74 meV.", "Electrons, at a point near k = (0.49, −0.23, 0.11): the conductivity mass is 2.6, and α uses ⟨√m⟩² = 2.5. Summed over the polar modes, α is 1.35, and with a mean phonon of 44 meV the length √(ħ/2mω) is 5.9 Å. The polaron is bound by 60.5 meV, and its mass is 3.6. With the band's anisotropy, the coupling adds to the polaron's mass, to first order, as α = 1.79 would in a round band. By direction and band, the masses run from about 0.99 to 16 or more, so one mass stands for them only roughly. So heavy a carrier, with so short a length, may really be a small polaron, which this model doesn't describe. The band is no ellipsoid, and by a rough estimate its warping could change the polaron's mass by a tenth to a fifth.", "Holes, at a point near k = (0.61, −0.32, 0.93): the conductivity mass is 1.5, and α uses ⟨√m⟩² = 1.7. Summed over the polar modes, α is 1.08, and with a mean phonon of 43 meV the length √(ħ/2mω) is 7.2 Å. The polaron is bound by 47.6 meV, and its mass is 1.9. With the band's anisotropy, the coupling adds to the polaron's mass, to first order, as α = 1.47 would in a round band. By direction and band, the masses run from about 0.70 to 18 or more, so one mass stands for them only roughly. The band is no ellipsoid, and by a rough estimate its warping could change the polaron's mass by a tenth to a fifth.", "Each band within 0.12 eV of an edge is calculated out to 0.4 Å⁻¹ from it, and interpolated smoothly between the calculated directions. The conductivity mass is from the carriers' mean squared speed in those bands, by Boltzmann's weights. Their kT is set to two fifths of the phonons' energy, so that a parabolic band's current would be carried at that energy.", "For the coupling and the range of masses, a band is taken as a parabola in each direction, which understates α and the polaron's mass where it flattens further out. Where it doesn't reach the phonons' energy, the parabola is fitted where it comes nearest to that, and is rough. In the coupling, a split-off band counts by its Boltzmann factor at 300 K, or is left out if it's over 0.04 eV away and flat in some direction. A polaron's mass is the conductivity mass times the factor that Feynman's whole solution gives for the ellipsoid that best fits its band.", "With so narrow a calculated gap, ε∞ and a light band's mass can be far off, and the polarons' values with them."]}, "run_times": {"this_property": ["r²SCAN+rVV10 finite-difference Γ-point phonons with their ground state (9 atoms, 81 k-points): 98 s on 16 vCPUs (Intel Xeon).", "r²SCAN DFPT permittivity and Born charges with their ground state (9 atoms, 81 k-points, further k-points of its own for the field's response): 23 s on 16 vCPUs (Intel Xeon).", "r²SCAN+rVV10 single point with band energies, 2 runs (9 atoms, 4×4×4 k-mesh, bands at 393 k-points): 15 to 23 s each on 16 vCPUs (Intel Xeon).", "r²SCAN+rVV10 single point with band energies, 2 runs (9 atoms, 4×4×4 k-mesh, bands at 1 k-point): 7 to 8 s each on 4 vCPUs (Intel Xeon).", "r²SCAN+rVV10 single point with band energies (9 atoms, 4×4×4 k-mesh, bands at 786 k-points): 76 s on 4 vCPUs (Intel Xeon).", "Together these used 48 vCPU-minutes."]}}